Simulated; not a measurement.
{"formula": "Y3CSb", "space_group": "Cmmm", "property": "optical response and colour of a metal", "method": {"name": "r²SCAN", "program": "dft", "known_error": "In our tests on 21 metals, its reflectance near 633 nm missed the measured one by 4 percentage points in the median, but by 19 to 28 in copper, TiN and AuAl₂, and in an earlier test by 38 in VN."}, "notes": ["The spectrum is that of independent particles, without local fields or spin–orbit coupling. The free electrons' damping isn't calculated, but taken as 0.1 eV. The transitions between bands are smeared by 0.1 eV, and their lifetimes, which would smooth peaks and dips, are left out.", "A reflectance is a flat surface's at normal incidence, and the colour is that of its mirror reflection in daylight. They and ε are means over polarisations. The film is free-standing and has that mean ε, and the sunlight is AM1.5G. The sphere is far smaller than the wavelength, and a value for a range is a mean over photon energy. The dip is the lowest clear local minimum from 390 to 750 nm, and its place is only rough.", "The lowest plasmon is taken as the first energy at which ε₁ rises through zero with an ε₂ under 2, or under 5 if that zero is sharp. The strongest peak of energy loss can lie far higher. Over 8 eV ε₁ often grazes zero, so the plasmon can be many eV wide, and another zero could have counted. Its energy hasn't been tested against measurement."], "caution": "The crystal's structure or ground state is in some doubt; see the notes after the results.", "values": {"unscreened_plasma_energy_of_free_electrons_eV": 2.86, "least_unscreened_plasma_energy_over_polarisations_eV": 2.53, "polarisation_of_plasmon_and_onset": "along c", "lowest_plasmon_eV": 14.99, "interband_onset_eV": null, "reflectance_percent": {"450 nm": 36, "550 nm": 36, "633 nm": 37, "650 nm": 37}, "permittivity_at_633_nm": {"ε1": 6.1, "ε2": 10}, "dip_in_reflectance": {"wavelength_nm": 480, "reflectance_percent": 35}, "interband_ε2": {"0.5 eV": 23, "0.75 eV": 21, "1 eV": 16, "1.25 eV": 12, "1.5 eV": 12, "2 eV": 10, "3 eV": 11, "5 eV": 9.5}, "colour_CIELAB": {"L*": 67, "a*": 1, "b*": 0, "C*": 1}, "sunlight_absorbed_by_an_opaque_piece_percent": 58, "daylight_through_a_10_nm_film_percent": 40, "width_of_hyperbolic_range_eV": 0.0, "absorption_of_a_small_sphere_in_water_um2_per_um3": {"400 to 700 nm": 14, "700 to 1350 nm": 8.8}, "mean_interband_ε2_from_800_to_2500_nm": 16}, "structure": {"cell": {"a": 6.758, "b": 14.503, "c": 4.829}, "sites": [["Y", "4e", 0.25, 0.25, 0], ["Y", "4g", 0.2415, 0, 0], ["Y", "4j", 0, 0.1306, 0.5], ["C", "4i", 0, 0.1269, 0], ["Sb", "4j", 0, 0.3607, 0.5]], "relaxed_in": "r²SCAN", "starting_structure": "a calculated one from the Open Quantum Materials Database"}, "ground_state": {"method": "r²SCAN", "program": "dft", "energy_above_hull_meV_per_atom": 43, "magnetic_order": "none"}, "notes_on_the_results": {"notes": ["The free electrons' plasma energy is 2.86 eV (2.9 along a, 2.5 along b and 3.1 along c). The plasmon is given for light polarised along c, where the crystal conducts best. That polarisation's ε₁ first rises through zero at 1.07 eV, but with an ε₂ of 14 that is too damped to count as a plasmon. The lowest zero that is sharp, or has little loss, is the plasmon at 14.99 eV.", "Up to 8 eV, the mean ε₂ of the transitions between bands has a local peak of 12 at 4.0 eV. For light polarised along c, the ε₂ of the transitions between bands is already over 1 at 0.3 eV, the lowest energy that is looked at, so no onset is given. A clear window, in which it stays under 1 just above the plasmon, is looked for only where the plasmon lies under 5 eV.", "The absorption of a small sphere of it in water has no strong, clear peak between 0.5 and 5 eV, but rises to 55 μm² per μm³ by 5 eV. The sphere's plasmon needs ε₁ near −3.5 and a small ε₂.", "From 4.08 eV to 4.35 eV, ε₁ is negative for one polarisation and positive for another, and that is the widest of several such stretches. But to count as hyperbolic it has to be larger in size than ε₂ in both, and no such range is 0.05 eV wide. Within that stretch it comes nearest at 4.20 eV, where ε is 2.5 + 11i along a, −0.78 + 10i along b and 1.1 + 12i along c.", "The remaining notes are on the crystal's structure and ground state.", "The crystal lies 43 meV per atom above another structure of this formula, one from OQMD in space group Cmcm."]}, "run_times": {"this_property": ["r²SCAN single point with independent-particle optics (10 atoms, 280 k-points, 140-point k-mesh for the optics, 152 bands, k·p interpolation between the k-points): 88 s on 4 vCPUs (AMD EPYC)."]}}